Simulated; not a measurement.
{"series": "A free film of HfO2 with faces that come from the fluorite cube's {100}, 2 layers of cations thick, at its crystal's own lattice, bare", "what_changes": "the phase and its face", "about": "These values are gathered from the members' own records, and the series may have further members that aren't given here. A pair of members is compared in the methods that have both. The methods disagree on it if two put it in opposite orders, each by more than any stated margin, and it's otherwise too close to tell if one is within that margin. Signs are counted likewise. A percentage is null where the mean size is within the margin. Agreement between methods doesn't show that they're right.", "quantities": [{"quantity": "the mean surface energy of its two faces, in J/m²", "methods_and_checks": ["Single points, in VASP unless another code is named, on r²SCAN+rVV10 structures that the learned potential PET-MAD searched, at 0 K with static nuclei. One-shot HSE06 is HSE06's energy and levels on r²SCAN+rVV10's orbitals, without self-consistency. r²SCAN+rVV10's bare surface energies, as means over Wulff shapes, against 17 measured on oxides, nearly all by calorimetry on powders: 28% off on average (our mark is 25%), and 7 are too large in size; the changes between them are 79% off (mark 50%), and 37 of 49 go the right way. This missed our marks. The measurements disagree too: monoclinic ZrO2 has 3.45 J/m² by its heat of solution (Radha et al., 2009), and 1.93 by that of adsorbing water (Drazin and Castro, 2015). r²SCAN+rVV10's shifts of the outer atoms, against 18 from diffraction on TiO2, Al2O3, MgO and ZnO: 64% off on average (our mark is 40%), and 12 are too large in size; 16 of 18 have the right sign. This missed our marks. A search with twice the effort, from another seed, found a lower form, by over 0.02 J/m², in 0 of 40 bare films that keep their phase. The largest gain was 0.00 J/m², or 0% of their mean surface energy. The records give the forms so found, but a film with no such start may have missed as much."], "members": [{"member": "antipolar orthorhombic (Pbca), (001)", "note": "It has left its phase, as it was cut."}, {"member": "antipolar orthorhombic (Pbca), (010)", "note": "It has left its phase, as it was cut."}, {"member": "antipolar orthorhombic (Pbca), (100)", "note": "A film that we count as having left this phase is 0.46 J/m² lower in r²SCAN+rVV10. Any faces with which it leaves its phase are passed over, so its faces needn't be those that it has at other thicknesses.", "r²SCAN+rVV10": 2.189, "r²SCAN": 1.949, "PBEsol": 1.785, "LDA": 1.996, "one-shot HSE06": 1.785, "HSE06": 1.779}, {"member": "cubic (Fm-3m), (100)", "note": "It keeps its phase only while its symmetry is held.", "r²SCAN+rVV10": 3.324, "r²SCAN": 3.063, "PBEsol": 2.934, "LDA": 3.271, "one-shot HSE06": 2.95, "HSE06": 2.945}, {"member": "monoclinic (P2₁/c), (001)", "note": "A film that we count as having left this phase is 0.49 J/m² lower in r²SCAN+rVV10. Any faces with which it leaves its phase are passed over, so its faces needn't be those that it has at other thicknesses.", "r²SCAN+rVV10": 2.244, "r²SCAN": 2.011, "PBEsol": 1.905, "LDA": 2.168, "one-shot HSE06": 1.861, "HSE06": 1.856}, {"member": "monoclinic (P2₁/c), (010)", "note": "A film that we count as having left this phase is 1.37 J/m² lower in r²SCAN+rVV10. Any faces with which it leaves its phase are passed over, so its faces needn't be those that it has at other thicknesses.", "r²SCAN+rVV10": 2.579, "r²SCAN": 2.347, "PBEsol": 2.195, "LDA": 2.43, "one-shot HSE06": 2.175, "HSE06": 2.169}, {"member": "monoclinic (P2₁/c), (100)", "note": "A film that we count as having left this phase is 0.31 J/m² lower in r²SCAN+rVV10. Any faces with which it leaves its phase are passed over, so its faces needn't be those that it has at other thicknesses.", "r²SCAN+rVV10": 2.047, "r²SCAN": 1.827, "PBEsol": 1.68, "LDA": 1.896, "one-shot HSE06": 1.684, "HSE06": 1.68}, {"member": "non-polar orthorhombic (Pbcn), (001)", "note": "It has left its phase, as it was cut."}, {"member": "non-polar orthorhombic (Pbcn), (010)", "r²SCAN+rVV10": 1.675, "r²SCAN": 1.474, "PBEsol": 1.363, "LDA": 1.566, "one-shot HSE06": 1.358, "HSE06": 1.354}, {"member": "non-polar orthorhombic (Pbcn), (100)", "note": "It has left its phase, as it was cut."}, {"member": "polar orthorhombic (Pca2₁), (001)", "note": "It has left its phase, as it was cut."}, {"member": "polar orthorhombic (Pca2₁), (010)", "note": "A film that we count as having left this phase is 0.49 J/m² lower in r²SCAN+rVV10. Any faces with which it leaves its phase are passed over, so its faces needn't be those that it has at other thicknesses. It's so thin that its middle lacks one of the crystal's sorts of anion, so our marks don't show whether it keeps the crystal's polarisation, and no shift is given.", "r²SCAN+rVV10": 2.192, "r²SCAN": 1.955, "PBEsol": 1.793, "LDA": 2.008, "one-shot HSE06": 1.799, "HSE06": 1.793}, {"member": "polar orthorhombic (Pca2₁), (100)", "note": "It has left its phase, as it was cut."}, {"member": "polar orthorhombic (Pmn2₁), (010)", "note": "It has left its phase, as it was cut."}, {"member": "polar orthorhombic (Pmn2₁), (101)", "note": "It has left its phase, as it was cut."}, {"member": "tetragonal (P4₂/nmc), (001)", "note": "It keeps its phase only while its symmetry is held.", "r²SCAN+rVV10": 1.633, "r²SCAN": 1.376, "PBEsol": 1.327, "LDA": 1.609, "one-shot HSE06": 1.222, "HSE06": 1.218}, {"member": "tetragonal (P4₂/nmc), (110)", "note": "It keeps its phase only while its symmetry is held.", "r²SCAN+rVV10": 3.187, "r²SCAN": 2.939, "PBEsol": 2.765, "LDA": 3.045, "one-shot HSE06": 2.813, "HSE06": 2.803}], "agreement": {"margin": 0.02, "all methods": {"on_each_member's_sign": {"agree": 9, "disagree": 0}, "on_each_pair's_order": {"agree": 34, "disagree": 1, "too_close_to_tell": 1}}, "r²SCAN against r²SCAN+rVV10": {"on_each_member's_sign": {"agree": 9, "disagree": 0}, "on_each_pair's_order": {"agree": 35, "disagree": 0, "too_close_to_tell": 1}, "mean_difference": -0.237, "mean_absolute_difference_as_percent_of_the_mean_size": 10.1, "mean_absolute_difference_in_changes_between_members_as_percent_of_their_mean_size": 3.1}, "PBEsol against r²SCAN+rVV10": {"on_each_member's_sign": {"agree": 9, "disagree": 0}, "on_each_pair's_order": {"agree": 35, "disagree": 0, "too_close_to_tell": 1}, "mean_difference": -0.369, "mean_absolute_difference_as_percent_of_the_mean_size": 15.8, "mean_absolute_difference_in_changes_between_members_as_percent_of_their_mean_size": 7.1}, "LDA against r²SCAN+rVV10": {"on_each_member's_sign": {"agree": 9, "disagree": 0}, "on_each_pair's_order": {"agree": 34, "disagree": 1, "too_close_to_tell": 1}, "mean_difference": -0.12, "mean_absolute_difference_as_percent_of_the_mean_size": 5.1, "mean_absolute_difference_in_changes_between_members_as_percent_of_their_mean_size": 10.1}, "one-shot HSE06 against r²SCAN+rVV10": {"on_each_member's_sign": {"agree": 9, "disagree": 0}, "on_each_pair's_order": {"agree": 35, "disagree": 0, "too_close_to_tell": 1}, "mean_difference": -0.38, "mean_absolute_difference_as_percent_of_the_mean_size": 16.2, "mean_absolute_difference_in_changes_between_members_as_percent_of_their_mean_size": 4.7}, "HSE06 against r²SCAN+rVV10": {"on_each_member's_sign": {"agree": 9, "disagree": 0}, "on_each_pair's_order": {"agree": 35, "disagree": 0, "too_close_to_tell": 1}, "mean_difference": -0.386, "mean_absolute_difference_as_percent_of_the_mean_size": 16.5, "mean_absolute_difference_in_changes_between_members_as_percent_of_their_mean_size": 4.7}}}, {"quantity": "the film's energy over the compound's usual crystal, in meV per cation", "methods_and_checks": ["Single points, in VASP unless another code is named, on r²SCAN+rVV10 structures that the learned potential PET-MAD searched, at 0 K with static nuclei. One-shot HSE06 is HSE06's energy and levels on r²SCAN+rVV10's orbitals, without self-consistency. r²SCAN+rVV10's bare surface energies, as means over Wulff shapes, against 17 measured on oxides, nearly all by calorimetry on powders: 28% off on average (our mark is 25%), and 7 are too large in size; the changes between them are 79% off (mark 50%), and 37 of 49 go the right way. This missed our marks. The measurements disagree too: monoclinic ZrO2 has 3.45 J/m² by its heat of solution (Radha et al., 2009), and 1.93 by that of adsorbing water (Drazin and Castro, 2015). r²SCAN+rVV10's shifts of the outer atoms, against 18 from diffraction on TiO2, Al2O3, MgO and ZnO: 64% off on average (our mark is 40%), and 12 are too large in size; 16 of 18 have the right sign. This missed our marks. A search with twice the effort, from another seed, found a lower form, by over 0.02 J/m², in 0 of 40 bare films that keep their phase. The largest gain was 0.00 J/m², or 0% of their mean surface energy. The records give the forms so found, but a film with no such start may have missed as much."], "members": [{"member": "antipolar orthorhombic (Pbca), (001)", "note": "It has left its phase, as it was cut.", "r²SCAN+rVV10": 1317.3, "r²SCAN": 1111.4, "PBEsol": 1048.3, "LDA": 1278.0, "one-shot HSE06": 959.0, "HSE06": 956.0}, {"member": "antipolar orthorhombic (Pbca), (010)", "note": "It has left its phase, as it was cut.", "r²SCAN+rVV10": 1368.5, "r²SCAN": 1193.6, "PBEsol": 1099.4, "LDA": 1256.8, "one-shot HSE06": 1069.5, "HSE06": 1067.4}, {"member": "antipolar orthorhombic (Pbca), (100)", "note": "A film that we count as having left this phase is 0.46 J/m² lower in r²SCAN+rVV10. Any faces with which it leaves its phase are passed over, so its faces needn't be those that it has at other thicknesses.", "r²SCAN+rVV10": 1820.0, "r²SCAN": 1643.7, "PBEsol": 1507.1, "LDA": 1666.8, "one-shot HSE06": 1521.6, "HSE06": 1517.2}, {"member": "cubic (Fm-3m), (100)", "note": "It keeps its phase only while its symmetry is held.", "r²SCAN+rVV10": 2838.0, "r²SCAN": 2661.0, "PBEsol": 2529.1, "LDA": 2758.4, "one-shot HSE06": 2576.3, "HSE06": 2571.6}, {"member": "monoclinic (P2₁/c), (001)", "note": "A film that we count as having left this phase is 0.49 J/m² lower in r²SCAN+rVV10. Any faces with which it leaves its phase are passed over, so its faces needn't be those that it has at other thicknesses.", "r²SCAN+rVV10": 1846.7, "r²SCAN": 1654.3, "PBEsol": 1567.1, "LDA": 1783.8, "one-shot HSE06": 1531.3, "HSE06": 1527.4}, {"member": "monoclinic (P2₁/c), (010)", "note": "A film that we count as having left this phase is 1.37 J/m² lower in r²SCAN+rVV10. Any faces with which it leaves its phase are passed over, so its faces needn't be those that it has at other thicknesses.", "r²SCAN+rVV10": 2120.8, "r²SCAN": 1929.8, "PBEsol": 1804.6, "LDA": 1997.8, "one-shot HSE06": 1788.4, "HSE06": 1783.2}, {"member": "monoclinic (P2₁/c), (100)", "note": "A film that we count as having left this phase is 0.31 J/m² lower in r²SCAN+rVV10. Any faces with which it leaves its phase are passed over, so its faces needn't be those that it has at other thicknesses.", "r²SCAN+rVV10": 1737.6, "r²SCAN": 1551.3, "PBEsol": 1426.4, "LDA": 1609.8, "one-shot HSE06": 1429.7, "HSE06": 1426.4}, {"member": "non-polar orthorhombic (Pbcn), (001)", "note": "It has left its phase, as it was cut.", "r²SCAN+rVV10": 1603.3, "r²SCAN": 1387.9, "PBEsol": 1322.1, "LDA": 1556.0, "one-shot HSE06": 1228.7, "HSE06": 1223.8}, {"member": "non-polar orthorhombic (Pbcn), (010)", "r²SCAN+rVV10": 1453.2, "r²SCAN": 1265.8, "PBEsol": 1217.8, "LDA": 1430.7, "one-shot HSE06": 1146.1, "HSE06": 1143.3}, {"member": "non-polar orthorhombic (Pbcn), (100)", "note": "It has left its phase, as it was cut.", "r²SCAN+rVV10": 1622.1, "r²SCAN": 1394.6, "PBEsol": 1332.7, "LDA": 1576.3, "one-shot HSE06": 1222.7, "HSE06": 1218.6}, {"member": "polar orthorhombic (Pca2₁), (001)", "note": "It has left its phase, as it was cut.", "r²SCAN+rVV10": 1440.9, "r²SCAN": 1241.4, "PBEsol": 1185.6, "LDA": 1402.4, "one-shot HSE06": 1097.7, "HSE06": 1093.8}, {"member": "polar orthorhombic (Pca2₁), (010)", "note": "A film that we count as having left this phase is 0.49 J/m² lower in r²SCAN+rVV10. Any faces with which it leaves its phase are passed over, so its faces needn't be those that it has at other thicknesses. It's so thin that its middle lacks one of the crystal's sorts of anion, so our marks don't show whether it keeps the crystal's polarisation, and no shift is given.", "r²SCAN+rVV10": 1845.1, "r²SCAN": 1667.8, "PBEsol": 1533.0, "LDA": 1697.9, "one-shot HSE06": 1549.8, "HSE06": 1545.4}, {"member": "polar orthorhombic (Pca2₁), (100)", "note": "It has left its phase, as it was cut.", "r²SCAN+rVV10": 1411.3, "r²SCAN": 1224.8, "PBEsol": 1170.8, "LDA": 1371.5, "one-shot HSE06": 1098.0, "HSE06": 1094.4}, {"member": "polar orthorhombic (Pmn2₁), (010)", "note": "It has left its phase, as it was cut.", "r²SCAN+rVV10": 1038.9, "r²SCAN": 854.2, "PBEsol": 811.2, "LDA": 1010.3, "one-shot HSE06": 730.9, "HSE06": 729.8}, {"member": "polar orthorhombic (Pmn2₁), (101)", "note": "It has left its phase, as it was cut.", "r²SCAN+rVV10": 1431.6, "r²SCAN": 1233.5, "PBEsol": 1179.4, "LDA": 1396.0, "one-shot HSE06": 1092.7, "HSE06": 1088.9}, {"member": "tetragonal (P4₂/nmc), (001)", "note": "It keeps its phase only while its symmetry is held.", "r²SCAN+rVV10": 1423.4, "r²SCAN": 1239.3, "PBEsol": 1187.9, "LDA": 1391.2, "one-shot HSE06": 1124.6, "HSE06": 1121.4}, {"member": "tetragonal (P4₂/nmc), (110)", "note": "It keeps its phase only while its symmetry is held.", "r²SCAN+rVV10": 2714.2, "r²SCAN": 2532.1, "PBEsol": 2378.4, "LDA": 2585.3, "one-shot HSE06": 2438.0, "HSE06": 2429.2}], "agreement": {"margin": 3.0, "all methods": {"on_each_member's_sign": {"agree": 17, "disagree": 0}, "on_each_pair's_order": {"agree": 129, "disagree": 6, "too_close_to_tell": 1}}, "r²SCAN against r²SCAN+rVV10": {"on_each_member's_sign": {"agree": 17, "disagree": 0}, "on_each_pair's_order": {"agree": 133, "disagree": 1, "too_close_to_tell": 2}, "mean_difference": -191.0, "mean_absolute_difference_as_percent_of_the_mean_size": 11.2, "mean_absolute_difference_in_changes_between_members_as_percent_of_their_mean_size": 3.1}, "PBEsol against r²SCAN+rVV10": {"on_each_member's_sign": {"agree": 17, "disagree": 0}, "on_each_pair's_order": {"agree": 133, "disagree": 1, "too_close_to_tell": 2}, "mean_difference": -278.0, "mean_absolute_difference_as_percent_of_the_mean_size": 16.3, "mean_absolute_difference_in_changes_between_members_as_percent_of_their_mean_size": 7.8}, "LDA against r²SCAN+rVV10": {"on_each_member's_sign": {"agree": 17, "disagree": 0}, "on_each_pair's_order": {"agree": 134, "disagree": 1, "too_close_to_tell": 1}, "mean_difference": -74.3, "mean_absolute_difference_as_percent_of_the_mean_size": 4.4, "mean_absolute_difference_in_changes_between_members_as_percent_of_their_mean_size": 10.4}, "one-shot HSE06 against r²SCAN+rVV10": {"on_each_member's_sign": {"agree": 17, "disagree": 0}, "on_each_pair's_order": {"agree": 130, "disagree": 4, "too_close_to_tell": 2}, "mean_difference": -319.0, "mean_absolute_difference_as_percent_of_the_mean_size": 18.7, "mean_absolute_difference_in_changes_between_members_as_percent_of_their_mean_size": 7.8}, "HSE06 against r²SCAN+rVV10": {"on_each_member's_sign": {"agree": 17, "disagree": 0}, "on_each_pair's_order": {"agree": 130, "disagree": 4, "too_close_to_tell": 2}, "mean_difference": -323.0, "mean_absolute_difference_as_percent_of_the_mean_size": 18.9, "mean_absolute_difference_in_changes_between_members_as_percent_of_their_mean_size": 7.7}}}, {"quantity": "the film's gap, in eV", "methods_and_checks": ["Single points, in VASP unless another code is named, on r²SCAN+rVV10 structures that the learned potential PET-MAD searched, at 0 K with static nuclei. One-shot HSE06 is HSE06's energy and levels on r²SCAN+rVV10's orbitals, without self-consistency. The crystals' ionisation energies in HSE06, one-shot or self-consistent, against 9 from photoemission on oxides and GaN: 7% off on average (our mark is 10%), and 3 are too large in size; the changes between them are 71% off (mark 50%), and 24 of 27 go the right way. This missed our marks. A search with twice the effort, from another seed, found a lower form, by over 0.02 J/m², in 0 of 40 bare films that keep their phase. The largest gain was 0.00 J/m², or 0% of their mean surface energy. The records give the forms so found, but a film with no such start may have missed as much. One-shot gaps are wider than self-consistent ones by 10% in TiO2, 32% in CeO2, and within 5% of them in our other compounds that had both."], "members": [{"member": "antipolar orthorhombic (Pbca), (001)", "note": "It has left its phase, as it was cut.", "r²SCAN+rVV10": 5.45, "one-shot HSE06": 6.55, "HSE06": 6.45}, {"member": "antipolar orthorhombic (Pbca), (010)", "note": "It has left its phase, as it was cut.", "r²SCAN+rVV10": 4.51, "one-shot HSE06": 5.7, "HSE06": 5.59}, {"member": "antipolar orthorhombic (Pbca), (100)", "note": "A film that we count as having left this phase is 0.46 J/m² lower in r²SCAN+rVV10. Any faces with which it leaves its phase are passed over, so its faces needn't be those that it has at other thicknesses.", "r²SCAN+rVV10": 4.39, "one-shot HSE06": 5.51, "HSE06": 5.4}, {"member": "cubic (Fm-3m), (100)", "note": "It keeps its phase only while its symmetry is held.", "r²SCAN+rVV10": 1.14, "one-shot HSE06": 2.31, "HSE06": 2.17}, {"member": "monoclinic (P2₁/c), (001)", "note": "A film that we count as having left this phase is 0.49 J/m² lower in r²SCAN+rVV10. Any faces with which it leaves its phase are passed over, so its faces needn't be those that it has at other thicknesses.", "r²SCAN+rVV10": 3.89, "one-shot HSE06": 5.0, "HSE06": 4.86}, {"member": "monoclinic (P2₁/c), (010)", "note": "A film that we count as having left this phase is 1.37 J/m² lower in r²SCAN+rVV10. Any faces with which it leaves its phase are passed over, so its faces needn't be those that it has at other thicknesses.", "r²SCAN+rVV10": 3.88, "one-shot HSE06": 4.97, "HSE06": 4.86}, {"member": "monoclinic (P2₁/c), (100)", "note": "A film that we count as having left this phase is 0.31 J/m² lower in r²SCAN+rVV10. Any faces with which it leaves its phase are passed over, so its faces needn't be those that it has at other thicknesses.", "r²SCAN+rVV10": 4.16, "one-shot HSE06": 5.31, "HSE06": 5.21}, {"member": "non-polar orthorhombic (Pbcn), (001)", "note": "It has left its phase, as it was cut.", "r²SCAN+rVV10": 4.75, "one-shot HSE06": 5.78, "HSE06": 5.68}, {"member": "non-polar orthorhombic (Pbcn), (010)", "r²SCAN+rVV10": 4.52, "one-shot HSE06": 5.77, "HSE06": 5.66}, {"member": "non-polar orthorhombic (Pbcn), (100)", "note": "It has left its phase, as it was cut.", "r²SCAN+rVV10": 4.62, "one-shot HSE06": 5.59, "HSE06": 5.49}, {"member": "polar orthorhombic (Pca2₁), (001)", "note": "It has left its phase, as it was cut.", "r²SCAN+rVV10": 4.8, "one-shot HSE06": 6.05, "HSE06": 5.94}, {"member": "polar orthorhombic (Pca2₁), (010)", "note": "A film that we count as having left this phase is 0.49 J/m² lower in r²SCAN+rVV10. Any faces with which it leaves its phase are passed over, so its faces needn't be those that it has at other thicknesses. It's so thin that its middle lacks one of the crystal's sorts of anion, so our marks don't show whether it keeps the crystal's polarisation, and no shift is given.", "r²SCAN+rVV10": 4.02, "one-shot HSE06": 5.17, "HSE06": 5.07}, {"member": "polar orthorhombic (Pca2₁), (100)", "note": "It has left its phase, as it was cut.", "r²SCAN+rVV10": 4.65, "one-shot HSE06": 5.9, "HSE06": 5.79}, {"member": "polar orthorhombic (Pmn2₁), (010)", "note": "It has left its phase, as it was cut.", "r²SCAN+rVV10": 5.13, "one-shot HSE06": 6.42, "HSE06": 6.3}, {"member": "polar orthorhombic (Pmn2₁), (101)", "note": "It has left its phase, as it was cut.", "r²SCAN+rVV10": 4.78, "one-shot HSE06": 6.03, "HSE06": 5.91}, {"member": "tetragonal (P4₂/nmc), (001)", "note": "It keeps its phase only while its symmetry is held.", "r²SCAN+rVV10": 4.5, "one-shot HSE06": 5.76, "HSE06": 5.64}, {"member": "tetragonal (P4₂/nmc), (110)", "note": "It keeps its phase only while its symmetry is held.", "r²SCAN+rVV10": 2.28, "one-shot HSE06": 3.27, "HSE06": 3.17}], "agreement": {"margin": 0.05, "all methods": {"on_each_member's_sign": {"agree": 17, "disagree": 0}, "on_each_pair's_order": {"agree": 122, "disagree": 4, "too_close_to_tell": 10}}, "one-shot HSE06 against r²SCAN+rVV10": {"on_each_member's_sign": {"agree": 17, "disagree": 0}, "on_each_pair's_order": {"agree": 122, "disagree": 4, "too_close_to_tell": 10}, "mean_difference": 1.15, "mean_absolute_difference_as_percent_of_the_mean_size": 27.5, "mean_absolute_difference_in_changes_between_members_as_percent_of_their_mean_size": 11.2}, "HSE06 against r²SCAN+rVV10": {"on_each_member's_sign": {"agree": 17, "disagree": 0}, "on_each_pair's_order": {"agree": 122, "disagree": 4, "too_close_to_tell": 10}, "mean_difference": 1.04, "mean_absolute_difference_as_percent_of_the_mean_size": 24.8, "mean_absolute_difference_in_changes_between_members_as_percent_of_their_mean_size": 10.8}}}, {"quantity": "the crystal's ionisation energy through the film's faces, as their mean, in eV", "methods_and_checks": ["Single points, in VASP unless another code is named, on r²SCAN+rVV10 structures that the learned potential PET-MAD searched, at 0 K with static nuclei. One-shot HSE06 is HSE06's energy and levels on r²SCAN+rVV10's orbitals, without self-consistency. The crystals' ionisation energies in HSE06, one-shot or self-consistent, against 9 from photoemission on oxides and GaN: 7% off on average (our mark is 10%), and 3 are too large in size; the changes between them are 71% off (mark 50%), and 24 of 27 go the right way. This missed our marks. A search with twice the effort, from another seed, found a lower form, by over 0.02 J/m², in 0 of 40 bare films that keep their phase. The largest gain was 0.00 J/m², or 0% of their mean surface energy. The records give the forms so found, but a film with no such start may have missed as much. One-shot gaps are wider than self-consistent ones by 10% in TiO2, 32% in CeO2, and within 5% of them in our other compounds that had both."], "members": [{"member": "antipolar orthorhombic (Pbca), (001)", "note": "It has left its phase, as it was cut."}, {"member": "antipolar orthorhombic (Pbca), (010)", "note": "It has left its phase, as it was cut."}, {"member": "antipolar orthorhombic (Pbca), (100)", "note": "A film that we count as having left this phase is 0.46 J/m² lower in r²SCAN+rVV10. Any faces with which it leaves its phase are passed over, so its faces needn't be those that it has at other thicknesses.", "r²SCAN+rVV10": 7.54, "one-shot HSE06": 8.3, "HSE06": 8.31}, {"member": "cubic (Fm-3m), (100)", "note": "It keeps its phase only while its symmetry is held.", "r²SCAN+rVV10": 8.66, "one-shot HSE06": 9.36, "HSE06": 9.43}, {"member": "monoclinic (P2₁/c), (001)", "note": "A film that we count as having left this phase is 0.49 J/m² lower in r²SCAN+rVV10. Any faces with which it leaves its phase are passed over, so its faces needn't be those that it has at other thicknesses.", "r²SCAN+rVV10": 7.42, "one-shot HSE06": 8.16, "HSE06": 8.15}, {"member": "monoclinic (P2₁/c), (010)", "note": "A film that we count as having left this phase is 1.37 J/m² lower in r²SCAN+rVV10. Any faces with which it leaves its phase are passed over, so its faces needn't be those that it has at other thicknesses.", "r²SCAN+rVV10": 7.4, "one-shot HSE06": 8.14, "HSE06": 8.15}, {"member": "monoclinic (P2₁/c), (100)", "note": "A film that we count as having left this phase is 0.31 J/m² lower in r²SCAN+rVV10. Any faces with which it leaves its phase are passed over, so its faces needn't be those that it has at other thicknesses.", "r²SCAN+rVV10": 7.69, "one-shot HSE06": 8.43, "HSE06": 8.45}, {"member": "non-polar orthorhombic (Pbcn), (001)", "note": "It has left its phase, as it was cut."}, {"member": "non-polar orthorhombic (Pbcn), (010)", "r²SCAN+rVV10": 7.87, "one-shot HSE06": 8.62, "HSE06": 8.61}, {"member": "non-polar orthorhombic (Pbcn), (100)", "note": "It has left its phase, as it was cut."}, {"member": "polar orthorhombic (Pca2₁), (001)", "note": "It has left its phase, as it was cut."}, {"member": "polar orthorhombic (Pca2₁), (010)", "note": "A film that we count as having left this phase is 0.49 J/m² lower in r²SCAN+rVV10. Any faces with which it leaves its phase are passed over, so its faces needn't be those that it has at other thicknesses. It's so thin that its middle lacks one of the crystal's sorts of anion, so our marks don't show whether it keeps the crystal's polarisation, and no shift is given.", "r²SCAN+rVV10": 7.51, "one-shot HSE06": 8.27, "HSE06": 8.28}, {"member": "polar orthorhombic (Pca2₁), (100)", "note": "It has left its phase, as it was cut."}, {"member": "polar orthorhombic (Pmn2₁), (010)", "note": "It has left its phase, as it was cut."}, {"member": "polar orthorhombic (Pmn2₁), (101)", "note": "It has left its phase, as it was cut."}, {"member": "tetragonal (P4₂/nmc), (001)", "note": "It keeps its phase only while its symmetry is held.", "r²SCAN+rVV10": 7.64, "one-shot HSE06": 8.35, "HSE06": 8.37}, {"member": "tetragonal (P4₂/nmc), (110)", "note": "It keeps its phase only while its symmetry is held.", "r²SCAN+rVV10": 7.67, "one-shot HSE06": 8.39, "HSE06": 8.4}], "agreement": {"margin": 0.05, "all methods": {"on_each_member's_sign": {"agree": 9, "disagree": 0}, "on_each_pair's_order": {"agree": 30, "disagree": 0, "too_close_to_tell": 6}}, "one-shot HSE06 against r²SCAN+rVV10": {"on_each_member's_sign": {"agree": 9, "disagree": 0}, "on_each_pair's_order": {"agree": 30, "disagree": 0, "too_close_to_tell": 6}, "mean_difference": 0.736, "mean_absolute_difference_as_percent_of_the_mean_size": 9.5, "mean_absolute_difference_in_changes_between_members_as_percent_of_their_mean_size": 6.5}, "HSE06 against r²SCAN+rVV10": {"on_each_member's_sign": {"agree": 9, "disagree": 0}, "on_each_pair's_order": {"agree": 31, "disagree": 0, "too_close_to_tell": 5}, "mean_difference": 0.75, "mean_absolute_difference_as_percent_of_the_mean_size": 9.7, "mean_absolute_difference_in_changes_between_members_as_percent_of_their_mean_size": 5.5}}}, {"quantity": "the mean surface stress, in N/m", "methods_and_checks": ["Single points, in VASP unless another code is named, on r²SCAN+rVV10 structures that the learned potential PET-MAD searched, at 0 K with static nuclei. One-shot HSE06 is HSE06's energy and levels on r²SCAN+rVV10's orbitals, without self-consistency. It hasn't been checked against measurements. A search with twice the effort, from another seed, found a lower form, by over 0.02 J/m², in 0 of 40 bare films that keep their phase. The largest gain was 0.00 J/m², or 0% of their mean surface energy. The records give the forms so found, but a film with no such start may have missed as much."], "members": [{"member": "antipolar orthorhombic (Pbca), (001)", "note": "It has left its phase, as it was cut."}, {"member": "antipolar orthorhombic (Pbca), (010)", "note": "It has left its phase, as it was cut."}, {"member": "antipolar orthorhombic (Pbca), (100)", "note": "A film that we count as having left this phase is 0.46 J/m² lower in r²SCAN+rVV10. Any faces with which it leaves its phase are passed over, so its faces needn't be those that it has at other thicknesses.", "r²SCAN+rVV10": -2.0}, {"member": "cubic (Fm-3m), (100)", "note": "It keeps its phase only while its symmetry is held.", "r²SCAN+rVV10": 5.37}, {"member": "monoclinic (P2₁/c), (001)", "note": "A film that we count as having left this phase is 0.49 J/m² lower in r²SCAN+rVV10. Any faces with which it leaves its phase are passed over, so its faces needn't be those that it has at other thicknesses.", "r²SCAN+rVV10": 1.94}, {"member": "monoclinic (P2₁/c), (010)", "note": "A film that we count as having left this phase is 1.37 J/m² lower in r²SCAN+rVV10. Any faces with which it leaves its phase are passed over, so its faces needn't be those that it has at other thicknesses.", "r²SCAN+rVV10": -2.55}, {"member": "monoclinic (P2₁/c), (100)", "note": "A film that we count as having left this phase is 0.31 J/m² lower in r²SCAN+rVV10. Any faces with which it leaves its phase are passed over, so its faces needn't be those that it has at other thicknesses.", "r²SCAN+rVV10": -0.48}, {"member": "non-polar orthorhombic (Pbcn), (001)", "note": "It has left its phase, as it was cut."}, {"member": "non-polar orthorhombic (Pbcn), (010)", "r²SCAN+rVV10": 2.17}, {"member": "non-polar orthorhombic (Pbcn), (100)", "note": "It has left its phase, as it was cut."}, {"member": "polar orthorhombic (Pca2₁), (001)", "note": "It has left its phase, as it was cut."}, {"member": "polar orthorhombic (Pca2₁), (010)", "note": "A film that we count as having left this phase is 0.49 J/m² lower in r²SCAN+rVV10. Any faces with which it leaves its phase are passed over, so its faces needn't be those that it has at other thicknesses. It's so thin that its middle lacks one of the crystal's sorts of anion, so our marks don't show whether it keeps the crystal's polarisation, and no shift is given.", "r²SCAN+rVV10": -1.68}, {"member": "polar orthorhombic (Pca2₁), (100)", "note": "It has left its phase, as it was cut."}, {"member": "polar orthorhombic (Pmn2₁), (010)", "note": "It has left its phase, as it was cut."}, {"member": "polar orthorhombic (Pmn2₁), (101)", "note": "It has left its phase, as it was cut."}, {"member": "tetragonal (P4₂/nmc), (001)", "note": "It keeps its phase only while its symmetry is held.", "r²SCAN+rVV10": 1.86}, {"member": "tetragonal (P4₂/nmc), (110)", "note": "It keeps its phase only while its symmetry is held.", "r²SCAN+rVV10": 2.29}]}, {"quantity": "the vacuum's level beside the polarisation's negative face, over that beside its positive one, in eV", "methods_and_checks": ["Single points, in VASP unless another code is named, on r²SCAN+rVV10 structures that the learned potential PET-MAD searched, at 0 K with static nuclei. One-shot HSE06 is HSE06's energy and levels on r²SCAN+rVV10's orbitals, without self-consistency. It hasn't been checked against measurements. A search with twice the effort, from another seed, found a lower form, by over 0.02 J/m², in 0 of 40 bare films that keep their phase. The largest gain was 0.00 J/m², or 0% of their mean surface energy. The records give the forms so found, but a film with no such start may have missed as much."], "members": [{"member": "polar orthorhombic (Pca2₁), (001)", "note": "It has left its phase, as it was cut.", "r²SCAN+rVV10": 0.0, "r²SCAN": 0.0, "PBEsol": 0.0, "LDA": 0.0}, {"member": "polar orthorhombic (Pmn2₁), (101)", "note": "It has left its phase, as it was cut.", "r²SCAN+rVV10": 0.0, "r²SCAN": 0.0, "PBEsol": 0.0, "LDA": 0.0}], "agreement": {"margin": 0.05, "all methods": {"on_each_member's_sign": {"agree": 0, "disagree": 0, "too_close_to_tell": 2}, "on_each_pair's_order": {"agree": 0, "disagree": 0, "too_close_to_tell": 1}}, "r²SCAN against r²SCAN+rVV10": {"on_each_member's_sign": {"agree": 0, "disagree": 0, "too_close_to_tell": 2}, "on_each_pair's_order": {"agree": 0, "disagree": 0, "too_close_to_tell": 1}, "mean_difference": 0.0, "mean_absolute_difference_as_percent_of_the_mean_size": null, "mean_absolute_difference_in_changes_between_members_as_percent_of_their_mean_size": null}, "PBEsol against r²SCAN+rVV10": {"on_each_member's_sign": {"agree": 0, "disagree": 0, "too_close_to_tell": 2}, "on_each_pair's_order": {"agree": 0, "disagree": 0, "too_close_to_tell": 1}, "mean_difference": 0.0, "mean_absolute_difference_as_percent_of_the_mean_size": null, "mean_absolute_difference_in_changes_between_members_as_percent_of_their_mean_size": null}, "LDA against r²SCAN+rVV10": {"on_each_member's_sign": {"agree": 0, "disagree": 0, "too_close_to_tell": 2}, "on_each_pair's_order": {"agree": 0, "disagree": 0, "too_close_to_tell": 1}, "mean_difference": 0.0, "mean_absolute_difference_as_percent_of_the_mean_size": null, "mean_absolute_difference_in_changes_between_members_as_percent_of_their_mean_size": null}}}]}